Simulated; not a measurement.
{"formula": "Nb2O5", "space_group": "P1", "property": "point defect", "of": {"defect": "O vacancy", "site": ["O", "1a", 0.8555, 0.3051, 0.4093]}, "method": {"name": "HSE06 supercell at one k-point, with the atoms held where r²SCAN left them after a search in PBEsol, and corrected for its size", "program": "VASP 6.6.1, with our DFT code for the band gap and the permittivities, and pydefect 0.10.1 for the correction", "known_error": "Seven anion vacancies' levels were 0.5 eV from measured ones on average."}, "notes": ["In such a compound of Nb, HSE06's gap may be too wide as well as too narrow, and the levels' depths err with it.", "The remaining notes are on the crystal's structure and ground state.", "The gap in r²SCAN is typically 20 to 30% too narrow, by our tests."], "caution": "Some of these results are doubtful; see the notes after them.", "structure": {"cell": {"a": 3.809, "b": 14.487, "c": 15.202, "alpha": 104.89, "beta": 97.24, "gamma": 97.51}, "sites": [["Nb", "1a", 0, 0, 0], ["Nb", "1a", 0.008, 0.8072, 0.262], ["Nb", "1a", 0.0754, 0.6235, 0.5349], ["Nb", "1a", 0.1689, 0.0757, 0.2613], ["Nb", "1a", 0.2097, 0.8895, 0.5351], ["Nb", "1a", 0.3432, 0.1587, 0.5313], ["Nb", "1a", 0.423, 0.1159, 0.7341], ["Nb", "1a", 0.5553, 0.3851, 0.7303], ["Nb", "1a", 0.6019, 0.1988, 0.0042], ["Nb", "1a", 0.688, 0.651, 0.7304], ["Nb", "1a", 0.7101, 0.4674, 0.0036], ["Nb", "1a", 0.768, 0.2745, 0.2655], ["Nb", "1a", 0.8255, 0.9214, 0.733], ["Nb", "1a", 0.8357, 0.7285, -0.0005], ["Nb", "1a", 0.928, 0.5461, 0.266], ["Nb", "1a", 0.9405, 0.3532, 0.5325], ["O", "1a", 0.0117, 0.481, 0.5476], ["O", "1a", 0.0267, 0.3696, 0.6881], ["O", "1a", 0.0755, 0.1592, 0.9925], ["O", "1a", 0.0913, 0.0523, 0.1314], ["O", "1a", 0.1092, 0.9524, 0.2643], ["O", "1a", 0.1387, 0.871, 0.4155], ["O", "1a", 0.1511, 0.7612, 0.5462], ["O", "1a", 0.1703, 0.6519, 0.6942], ["O", "1a", 0.2131, 0.4517, 0.9858], ["O", "1a", 0.2555, 0.2392, 0.2746], ["O", "1a", 0.2619, 0.1178, 0.4089], ["O", "1a", 0.3082, 0.0476, 0.5731], ["O", "1a", 0.3274, 0.9517, 0.7067], ["O", "1a", 0.3563, 0.7397, 0.9881], ["O", "1a", 0.4061, 0.5345, 0.2771], ["O", "1a", 0.4386, 0.3228, 0.5587], ["O", "1a", 0.4579, 0.227, 0.6925], ["O", "1a", 0.5049, 0.1567, 0.8565], ["O", "1a", 0.5127, 0.0353, 0.9908], ["O", "1a", 0.5456, 0.8228, 0.2799], ["O", "1a", 0.5936, 0.6226, 0.571], ["O", "1a", 0.614, 0.5133, 0.7192], ["O", "1a", 0.6228, 0.4037, 0.85], ["O", "1a", 0.6622, 0.3221, 1.0011], ["O", "1a", 0.677, 0.2222, 0.134], ["O", "1a", 0.6936, 0.1153, 0.273], ["O", "1a", 0.7388, 0.905, 0.5773], ["O", "1a", 0.7534, 0.7935, 0.7177], ["O", "1a", 0.7692, 0.695, 0.8523], ["O", "1a", 0.7851, 0.5934, 0.9846], ["O", "1a", 0.8139, 0.5069, 0.1333], ["O", "1a", 0.8325, 0.3995, 0.2702], ["O", "1a", 0.8555, 0.3051, 0.4093], ["O", "1a", 0.869, 0.1975, 0.5442], ["O", "1a", 0.8972, 0.0771, 0.7213], ["O", "1a", 0.9118, 0.9694, 0.8561], ["O", "1a", 0.9329, 0.8749, 0.9952], ["O", "1a", 0.9397, 0.7677, 0.1322], ["O", "1a", 0.9814, 0.6812, 0.2809], ["O", "1a", 0.9927, 0.5796, 0.4129]], "relaxed_in": "r²SCAN", "starting_structure": "a calculated one from the Materials Project"}, "values": {"host_band_gap_eV": 3.05, "stable_charges": [2, 1, 0], "further_charges_may_be_stable": true, "transition_levels": [{"charges": "+2/+1", "above_valence_band_eV": 2.51, "below_conduction_band_eV": 0.54}, {"charges": "+1/0", "above_valence_band_eV": null, "below_conduction_band_eV": null}]}, "ground_state": {"method": "r²SCAN", "program": "our DFT code", "energy_above_hull_meV_per_atom": 0, "magnetic_order": "none"}, "notes_on_the_results": {"notes": ["Charges from +2 to 0 were calculated, in a supercell of 168 atoms whose images lie 11.4 Å apart. There, at one mean-value k-point, away from Γ, VASP relaxed nine defect structures with PBEsol, and then, with r²SCAN, the best at each charge that the defect held. A relaxation stops, often at its first step in the second functional, once it is predicted to gain under 4 meV more in the first or 8 meV in the second, and that gain is counted. One that runs out of steps may have up to 50 meV left. The size correction (after Kumagai and Oba) uses a static permittivity of 25 to 42 by axis. Of three sites it is on the one that is lowest at a charge of +2, by 0.46 and 3.06 eV in PBEsol. Its other charges were started only there, and on another site its levels may differ. Of the 40 sites that O has, only three were calculated.", "VASP then ran HSE06 on three of the defect's structures and on the perfect cell, with the atoms held. Those are the states that were stable in r²SCAN or might become so, and the hybrid hasn't tested any other charge. The valence-band top is the perfect cell's highest level, moved by r²SCAN's step from its k-point to the true top, and the gap of 3.0 eV is HSE06's by our DFT code.", "As the Fermi level rises through the gap, the defect's charge goes from +2 to +1, then 0. (+2/+1) lies 2.51 eV above the valence-band top and 0.54 eV below the conduction-band bottom. (+1/0) isn't settled: at a charge of 0, a further electron may well be held like the one before it, but this method can't show by how much. It isn't known whether the defect can turn negative.", "Counting from the valence-band top, the study from r²SCAN's energies, in the same gap, has (+2/+1) at 2.24 eV; (+1/0) not settled. That study's energy at a charge of +1 isn't plain r²SCAN's, whose self-interaction tends to spread a carrier. The trapped electron's energy is taken from its orbital, as calculated in the same structure without that carrier.", "At a charge of +2, its 2 nearest Nb (at first 1.79 to 2.09 Å away) move by 0.2 to 0.4 Å outwards. At a charge of +1, with one unpaired electron and 84% of the atoms' spin on one Nb, its 2 nearest Nb (at first 1.79 to 2.09 Å away) move about 0.25 Å outwards.", "With self-interaction taken out, the study in r²SCAN traps an electron 0.81 eV from the conduction-band bottom, at a charge of +1. Methods can differ by half an eV or more on such a carrier, even on one structure.", "Another form of this crystal is 4 meV per atom lower, so this one may be unstable to a distortion that this supercell can't hold."]}, "run_times": {"this_property": ["Our DFT code, r²SCAN single point, 2 runs (56 atoms): 33 s (16 k-points) and 87 s (56 k-points) on 16 vCPUs (Intel Xeon).", "Our DFT code, HSE06 single point with band energies (56 atoms, 10 k-points, bands at 3 k-points): 11 min on 32 vCPUs (Intel Xeon).", "Our DFT code, r²SCAN single point with band energies (56 atoms, 24 k-points, bands at 4 k-points): 13 s on 16 vCPUs (AMD EPYC).", "Our DFT code, r²SCAN DFPT Γ-point phonons, permittivity and Born charges with their ground state (56 atoms, 24 k-points, further k-points of its own for the field's response): 20 min on 16 vCPUs (AMD EPYC).", "pydefect, finite-size charge corrections, 14 runs: 2 to 6 s each on 4 vCPUs, summing to 41 s.", "Its runs, timed or not, include those on the perfect crystal, and the semilocal search for the defect's structures."]}}